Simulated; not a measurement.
{"series": "Core levels after adsorption of the secondary amines on bare Ir(111)", "what_changes": "the alkyl groups", "about": "These values are gathered from the members' own records, and the series may have further members that aren't given here. A pair of members is compared in the methods that have both. The methods disagree on it if two put it in opposite orders, each by more than any stated margin, and it's otherwise too close to tell if one is within that margin. Signs are counted likewise. A percentage is null where the mean size is within the margin. Agreement between methods doesn't show that they're right.", "quantities": [{"quantity": "N 1s binding energy from the Fermi level, in eV", "methods_and_checks": ["Plane-wave PAW DFT in VASP 6.6.1, as the difference of total energies with and without a core hole, corrected on a surface for the hole's periodic images. Each functional takes the same structure, which r²SCAN+rVV10 in our DFT code relaxed, mostly from a learned potential's proposal. Each element's binding energies are tied to one measured line, so the functionals' agreement on their size shows little, and it's their changes between members that test them. The runs have a frozen core, and on our test molecules r²SCAN's 2p shifts of Al, Si, P and S were on average 6 to 7% larger than all-electron PySCF's, by up to 0.6 eV, and some metals' were off by as large a share or more. A small shift whose initial- and final-state parts nearly cancel can be off by a larger one. A member with unlike atoms of an element gives the sort that its note names. Unless the quantity names an element, that atom can be of another element from one member to the next, as the one that binds comes first. Outside metals each face has its own zero, its vacuum level, so a change of binding energy between faces includes that of their potentials, and spectra wouldn't show it as it stands. Members can differ in their site and coverage, and their own records have the known errors."], "members": [{"member": "HNMe2", "note": "1s of N in HNMe2, bonded to H and 2 C, and to Ir of the surface; its sort is unchecked against measurements", "r²SCAN": 399.91, "RPBE": 399.97, "PBEsol": 399.99}, {"member": "HNEtMe", "note": "1s of N in HNEtMe, bonded to H and 2 C, and to Ir of the surface; its sort is unchecked against measurements", "r²SCAN": 399.73, "RPBE": 399.78, "PBEsol": 399.81}, {"member": "HNEt2", "note": "1s of N in HNEt2, bonded to H and 2 C, and to Ir of the surface; its sort is unchecked against measurements", "r²SCAN": 399.61, "RPBE": 399.67, "PBEsol": 399.7}], "agreement": {"margin": 0.1, "all methods": {"on_each_member's_sign": {"agree": 3, "disagree": 0}, "on_each_pair's_order": {"agree": 3, "disagree": 0}}, "RPBE against r²SCAN": {"on_each_member's_sign": {"agree": 3, "disagree": 0}, "on_each_pair's_order": {"agree": 3, "disagree": 0}, "mean_difference": 0.0567, "mean_absolute_difference_as_percent_of_the_mean_size": 0.0, "mean_absolute_difference_in_changes_between_members_as_percent_of_their_mean_size": 3.3}, "PBEsol against r²SCAN": {"on_each_member's_sign": {"agree": 3, "disagree": 0}, "on_each_pair's_order": {"agree": 3, "disagree": 0}, "mean_difference": 0.0833, "mean_absolute_difference_as_percent_of_the_mean_size": 0.0, "mean_absolute_difference_in_changes_between_members_as_percent_of_their_mean_size": 3.3}}}, {"quantity": "shift of the named atom's line from the free molecule's, in eV", "methods_and_checks": ["Plane-wave PAW DFT in VASP 6.6.1, as the difference of total energies with and without a core hole, corrected on a surface for the hole's periodic images. Each functional takes the same structure, which r²SCAN+rVV10 in our DFT code relaxed, mostly from a learned potential's proposal. Each element's binding energies are tied to one measured line, so the functionals' agreement on their size shows little, and it's their changes between members that test them. The runs have a frozen core, and on our test molecules r²SCAN's 2p shifts of Al, Si, P and S were on average 6 to 7% larger than all-electron PySCF's, by up to 0.6 eV, and some metals' were off by as large a share or more. A small shift whose initial- and final-state parts nearly cancel can be off by a larger one. A member with unlike atoms of an element gives the sort that its note names. Unless the quantity names an element, that atom can be of another element from one member to the next, as the one that binds comes first. Outside metals each face has its own zero, its vacuum level, so a change of binding energy between faces includes that of their potentials, and spectra wouldn't show it as it stands. Members can differ in their site and coverage, and their own records have the known errors."], "members": [{"member": "HNMe2", "note": "1s of N in HNMe2, bonded to H and 2 C, and to Ir of the surface; counted from free HNMe2's N bonded to H and 2 C; its sort is unchecked against measurements", "r²SCAN": 0.62, "RPBE": 0.48, "PBEsol": 0.67}, {"member": "HNEtMe", "note": "1s of N in HNEtMe, bonded to H and 2 C, and to Ir of the surface; counted from free HNEtMe's N bonded to H and 2 C; its sort is unchecked against measurements", "r²SCAN": 0.65, "RPBE": 0.52, "PBEsol": 0.71}, {"member": "HNEt2", "note": "1s of N in HNEt2, bonded to H and 2 C, and to Ir of the surface; counted from free HNEt2's N bonded to H and 2 C; its sort is unchecked against measurements", "r²SCAN": 0.74, "RPBE": 0.62, "PBEsol": 0.81}], "agreement": {"margin": 0.1, "all methods": {"on_each_member's_sign": {"agree": 3, "disagree": 0}, "on_each_pair's_order": {"agree": 1, "disagree": 0, "too_close_to_tell": 2}}, "RPBE against r²SCAN": {"on_each_member's_sign": {"agree": 3, "disagree": 0}, "on_each_pair's_order": {"agree": 1, "disagree": 0, "too_close_to_tell": 2}, "mean_difference": -0.13, "mean_absolute_difference_as_percent_of_the_mean_size": 19.4, "mean_absolute_difference_in_changes_between_members_as_percent_of_their_mean_size": null}, "PBEsol against r²SCAN": {"on_each_member's_sign": {"agree": 3, "disagree": 0}, "on_each_pair's_order": {"agree": 1, "disagree": 0, "too_close_to_tell": 2}, "mean_difference": 0.06, "mean_absolute_difference_as_percent_of_the_mean_size": 9.0, "mean_absolute_difference_in_changes_between_members_as_percent_of_their_mean_size": null}}}, {"quantity": "C 1s binding energy from the Fermi level, in eV", "methods_and_checks": ["Plane-wave PAW DFT in VASP 6.6.1, as the difference of total energies with and without a core hole, corrected on a surface for the hole's periodic images. Each functional takes the same structure, which r²SCAN+rVV10 in our DFT code relaxed, mostly from a learned potential's proposal. Each element's binding energies are tied to one measured line, so the functionals' agreement on their size shows little, and it's their changes between members that test them. The runs have a frozen core, and on our test molecules r²SCAN's 2p shifts of Al, Si, P and S were on average 6 to 7% larger than all-electron PySCF's, by up to 0.6 eV, and some metals' were off by as large a share or more. A small shift whose initial- and final-state parts nearly cancel can be off by a larger one. A member with unlike atoms of an element gives the sort that its note names. Unless the quantity names an element, that atom can be of another element from one member to the next, as the one that binds comes first. Outside metals each face has its own zero, its vacuum level, so a change of binding energy between faces includes that of their potentials, and spectra wouldn't show it as it stands. Members can differ in their site and coverage, and their own records have the known errors."], "members": [{"member": "HNMe2", "note": "1s of C in HNMe2, bonded to 3 H and N; its sort is unchecked against measurements", "r²SCAN": 285.38, "RPBE": 285.4, "PBEsol": 285.29}, {"member": "HNEtMe", "note": "1s of C in HNEtMe, bonded to 3 H and N; its sort is unchecked against measurements", "r²SCAN": 285.38, "RPBE": 285.39, "PBEsol": 285.29}, {"member": "HNEt2", "note": "1s of C in HNEt2, bonded to 2 H, N and C; its sort is unchecked against measurements", "r²SCAN": 285.35, "RPBE": 285.38, "PBEsol": 285.32}], "agreement": {"margin": 0.1, "all methods": {"on_each_member's_sign": {"agree": 3, "disagree": 0}, "on_each_pair's_order": {"agree": 0, "disagree": 0, "too_close_to_tell": 3}}, "RPBE against r²SCAN": {"on_each_member's_sign": {"agree": 3, "disagree": 0}, "on_each_pair's_order": {"agree": 0, "disagree": 0, "too_close_to_tell": 3}, "mean_difference": 0.02, "mean_absolute_difference_as_percent_of_the_mean_size": 0.0, "mean_absolute_difference_in_changes_between_members_as_percent_of_their_mean_size": null}, "PBEsol against r²SCAN": {"on_each_member's_sign": {"agree": 3, "disagree": 0}, "on_each_pair's_order": {"agree": 0, "disagree": 0, "too_close_to_tell": 3}, "mean_difference": -0.07, "mean_absolute_difference_as_percent_of_the_mean_size": 0.0, "mean_absolute_difference_in_changes_between_members_as_percent_of_their_mean_size": null}}}, {"quantity": "shift from the substrate's own line, of a surface atom that the species has changed, in eV", "methods_and_checks": ["Plane-wave PAW DFT in VASP 6.6.1, as the difference of total energies with and without a core hole, corrected on a surface for the hole's periodic images. Each functional takes the same structure, which r²SCAN+rVV10 in our DFT code relaxed, mostly from a learned potential's proposal. Each element's binding energies are tied to one measured line, so the functionals' agreement on their size shows little, and it's their changes between members that test them. The runs have a frozen core, and on our test molecules r²SCAN's 2p shifts of Al, Si, P and S were on average 6 to 7% larger than all-electron PySCF's, by up to 0.6 eV, and some metals' were off by as large a share or more. A small shift whose initial- and final-state parts nearly cancel can be off by a larger one. A member with unlike atoms of an element gives the sort that its note names. Unless the quantity names an element, that atom can be of another element from one member to the next, as the one that binds comes first. Outside metals each face has its own zero, its vacuum level, so a change of binding energy between faces includes that of their potentials, and spectra wouldn't show it as it stands. Members can differ in their site and coverage, and their own records have the known errors."], "members": [{"member": "HNMe2", "note": "4f7/2 of surface Ir bonded to 9 Ir, and to N of the species; its sort is unchecked against measurements", "r²SCAN": -0.11, "RPBE": -0.13, "PBEsol": -0.12}, {"member": "HNEtMe", "note": "4f7/2 of surface Ir bonded to 9 Ir, and to N of the species; its sort is unchecked against measurements", "r²SCAN": -0.13, "RPBE": -0.15, "PBEsol": -0.14}, {"member": "HNEt2", "note": "4f7/2 of surface Ir bonded to 9 Ir, and to N of the species; its sort is unchecked against measurements", "r²SCAN": -0.14, "RPBE": -0.15, "PBEsol": -0.14}], "agreement": {"margin": 0.1, "all methods": {"on_each_member's_sign": {"agree": 3, "disagree": 0}, "on_each_pair's_order": {"agree": 0, "disagree": 0, "too_close_to_tell": 3}}, "RPBE against r²SCAN": {"on_each_member's_sign": {"agree": 3, "disagree": 0}, "on_each_pair's_order": {"agree": 0, "disagree": 0, "too_close_to_tell": 3}, "mean_difference": -0.0167, "mean_absolute_difference_as_percent_of_the_mean_size": 13.2, "mean_absolute_difference_in_changes_between_members_as_percent_of_their_mean_size": null}, "PBEsol against r²SCAN": {"on_each_member's_sign": {"agree": 3, "disagree": 0}, "on_each_pair's_order": {"agree": 0, "disagree": 0, "too_close_to_tell": 3}, "mean_difference": -0.00667, "mean_absolute_difference_as_percent_of_the_mean_size": 5.3, "mean_absolute_difference_in_changes_between_members_as_percent_of_their_mean_size": null}}}]}